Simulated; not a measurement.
{"formula": "Sr2FeGa3", "space_group": "P6_3/mmc", "property": "magnetic ground state among collinear orders", "method": {"name": "r²SCAN", "program": "dft", "known_error": "On metals of V to Ni other than oxides and halides in our tests, it told rightly whether a magnet has a net moment or is an antiferromagnet in 82 of 96, made strong magnets' net moments 14% too large on average, and gave moments to 13 of 22 that have no magnetic order. Its competing phases and elements may have used any of our builds. Put on one zero, their energies agreed within 0.13 meV per atom in nine of ten, but about one magnetic run in fifty ended in another state."}, "notes": ["The moments are spins alone, and a site's is that within a sphere whose radius is about 0.4 of its atom's shortest bond.", "r²SCAN puts the magnetic metals Cr, Fe and Co too low in energy beside many of their compounds, so one that has been made can seem unstable, most of all where that element is among its competing phases.", "Plain r²SCAN's moments in the antiferromagnetic metals that we tested were about right where the measured ones are large, but 1 to 2 μB too high where those are about 2 μB or less. Plain r²SCAN also gives moments, small or large, to many metals that have no magnetic order."], "caution": "Some of these results are doubtful; see the notes after them.", "structure": {"cell": {"a": 6.092, "c": 8.421}, "sites": [["Sr", "4f", "1/3", "2/3", 0.0479], ["Fe", "2a", 0, 0, 0], ["Ga", "6h", 0.8549, 0.7098, 0.25]], "relaxed_in": "r²SCAN", "starting_structure": "a guess, made by putting other elements into a known structure and scaling its cell"}, "values": {"magnetic_order": "antiferromagnetic", "kind_of_order_is_decided_in_this_method": false, "net_moment_μB_per_formula_unit": 0.0, "site_moments_μB": {"Fe": [2.78, -2.78]}, "list_of_orders": [{"order": "parallel spins", "energy_meV_per_magnetic_atom": 0}, {"order": "spins opposed in half of the Fe–Fe pairs at 4.24 Å and none at 6.08 Å", "energy_meV_per_magnetic_atom": 6.5}, {"order": "the ground state's order (spins opposed in all of the Fe–Fe pairs at 4.24 Å and none at 6.08 Å)", "energy_meV_per_magnetic_atom": 16.9}, {"order": "spins opposed in half of the Fe–Fe pairs at 4.24 Å and 2/3 at 6.08 Å", "energy_meV_per_magnetic_atom": 39}]}, "ground_state": {"method": "r²SCAN", "program": "dft", "energy_above_hull_meV_per_atom": 192}, "notes_on_the_results": {"notes": ["By their coarse meshes of k-points, the list's energies can be several meV off.", "The magnetic order is undecided, since the lowest states are too close to rank with confidence. One of them has a net moment of 2.8 μB per formula unit, and the values are for another. Spins are opposed in all of the Fe–Fe pairs at 4.21 Å and in none at 6.09 Å. The spins form alternating (001) layers, 4.2 Å apart.", "This is the lowest state found from seven collinear starts. The list's distances and energies, per Fe, are from rougher runs with fewer k-points, on the structure relaxed from parallel spins. With the two compared states relaxed and with the full k-points, this state lies 1.9 meV per Fe below parallel spins. The list leaves out further states, from +46 up."]}}